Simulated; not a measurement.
{"formula": "Sr2Pd3As5", "space_group": "Ibam", "property": "electric field gradients and quadrupole couplings", "method": {"name": "r²SCAN", "program": "dft", "known_error": "In our tests on 74 crystals, 83 quadrupole couplings of various elements lay typically 10% from the measured ones, and within 25% four times in five, though small ones can be far off."}, "notes": ["The gradients are for atoms at rest. Vzz is the tensor's principal value of largest size. A coupling is the size of eQVzz/h, for the isotope's tabulated quadrupole moment Q (Stone, IAEA, INDC(NDS)-0833, 2021). A site's number counts its element's sites in the structure's order."], "caution": "Some of these results are doubtful; see the notes after them.", "values": {"sites": {"Sr": {"Vzz_1e21_V_per_m2": 3.09, "asymmetry": 0.76, "isotope": "87Sr", "quadrupole_coupling_size_MHz": 22.8, "highest_NQR_line_MHz": 3.61}, "Pd1": {"Vzz_1e21_V_per_m2": null}, "Pd2": {"Vzz_1e21_V_per_m2": null}, "As1": {"Vzz_1e21_V_per_m2": -9.24, "asymmetry": 0.58, "Vzz_axis": "along a", "isotope": "75As", "quadrupole_coupling_size_MHz": 69.5, "highest_NQR_line_MHz": 36.7}, "As2": {"Vzz_1e21_V_per_m2": -17.4, "asymmetry": 0.34, "Vzz_axis": "at 44° to its shortest bond (to Pd)", "isotope": "75As", "quadrupole_coupling_size_MHz": 131, "highest_NQR_line_MHz": 66.7}, "As3": {"Vzz_1e21_V_per_m2": -11.9, "asymmetry": 0.42, "Vzz_axis": "at 68° to its shortest bond (to Pd)", "isotope": "75As", "quadrupole_coupling_size_MHz": 89.7, "highest_NQR_line_MHz": 46.2}}}, "structure": {"cell": {"a": 10.287, "b": 12.083, "c": 6.634}, "sites": [["Sr", "8j", 0.2321, 0.3739, 0], ["Pd", "4a", 0, 0, 0.25], ["Pd", "8j", 0.1036, 0.6403, 0], ["As", "4b", 0.5, 0, 0.25], ["As", "8g", 0, 0.2221, 0.25], ["As", "8j", 0.1517, 0.1097, 0]], "relaxed_in": "r²SCAN", "starting_structure": "a calculated one from the Alexandria database"}, "ground_state": {"method": "r²SCAN", "program": "dft", "energy_above_hull_meV_per_atom": 81, "magnetic_order": "none"}, "notes_on_the_results": {"notes": ["In 10²¹ V/m², Vzz comes out as +0.4 (asymmetry 0.18) at Pd1 and +1.42 (asymmetry 0.52) at Pd2. That isn't given as a value, since it's what is left of large parts that cancel, on which our codes have disagreed.", "By Löwdin's projections, As1's p orbital along the axis of Vzz holds 1.30 electrons, and the two across it 1.16 each on average; As2's p orbital along the axis of Vzz holds 1.31 electrons, and the two across it 1.03 each on average; As3's p orbital along the axis of Vzz holds 1.32 electrons, and the two across it 1.12 each on average. These counts move charge from anions to cations, so they compare only between sites with like neighbours, and to about 0.03 electron. In our tests such counts followed large changes of a gradient, but not always those of about 10%.", "At Sr, a coarser mesh of k-points may change the gradient by up to a quarter, or by 0.04 × 10²¹ V/m² where it is small."]}, "run_times": {"this_property": ["r²SCAN single point with electric field gradients, 2 runs (20 atoms): 29 s (256 k-points) and 44 s (576 k-points) on 16 vCPUs (Intel Xeon).", "r²SCAN single point (20 atoms, 256 k-points): 48 s on 16 vCPUs (Intel Xeon).", "Together these used 32 vCPU-minutes."]}}